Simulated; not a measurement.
{"material": "amorphous Y₃₇Hf₃₃Zr₃₀ oxide", "family": "amorphous high-κ oxides", "design": {"base": "Zr", "second": "Y", "second_percent": 37, "third": "Hf", "third_percent": 33, "fourth": null, "fourth_percent": 0, "nitrogen": 0}, "nominal_atomic_percent": {"Hf": 11.72, "O": 64.48, "Y": 13.14, "Zr": 10.66}, "method": "One cell of this glass, which learned potentials quenched from the melt and DFT then relaxed. One cell's values scatter about the glass's. Springs kept the hot anions from pairing. So fast a quench leaves more disorder than a real glass has, and the composition may really crystallise or unmix. VASP then calculated the cells in r²SCAN+rVV10 at one k-point, without spin. A cell counts as relaxed if no force is over 0.15 eV/Å. A learned potential proposes how the ions follow a strain or a field, and directions in which it slides are pinned. That can leave one cell's modulus a fifth too high. The moduli are Voigt's averages, an upper bound. Neighbours are counted within 1.32 times the cation's usual distance to its three nearest anions, and their means are over the cations. The mean bond length averages each kind of bond's median. The formation energy is from the elements' crystals and molecules, whose runs had their own cutoff and k-meshes, with no correction. The electrons' responses are plain r²SCAN's. The spectrum is of independent electrons on a finer mesh, with the empty bands raised by HSE06's shift. Tauc's line is fitted where α is 30,000 to 200,000 per cm, and no gap is given where it ends well below the cells' lowest transitions. The index is at 633 nm, from ε∞ in a finite field, with that spectrum's dispersion.", "check_against_measurements": {"summary": "Against measurements on dense films and bulk glasses of oxides and oxynitrides, this method's mean error, and its root-mean-square error in a change, were: density 1% low and 5% (45 cases); Young's modulus 18% low and 21% (29 cases); index 1% high and 3% (34 cases); dielectric constant κ 3% low and 37% (76 cases); Tauc gap 13% low and 23% (31 cases, and 1 with no value). Over amorphous materials of all sorts, they were 1% high and 2% for 50 bond lengths, and 1% high and 13% for 53 coordination numbers. No formation energy or thermal conductivity was compared.", "properties": {"density": {"bar": "met", "least_change_taken_as_resolved": "12%"}, "Young's modulus": {"bar": "missed, with an error in a change of 21% (23% among films), against a bar of 11% and 64% for predicting no change", "least_change_taken_as_resolved": "26%"}, "refractive index": {"bar": "missed, with an error in a change of 4.1% among films, against a bar of 3.5% and 19% for predicting no change", "least_change_taken_as_resolved": "7%"}, "dielectric constant κ": {"bar": "missed, with an error in a change of 37% (45% among films), against a bar of 15% and 90% for predicting no change", "least_change_taken_as_resolved": "57%"}, "Tauc gap": {"bar": "missed, with an error in a change of 23%, against a bar of 9% and 39% for predicting no change", "least_change_taken_as_resolved": "26%"}, "mean bond length": {"bar": "missed, with an error in a change of 2.7% among films, against a bar of 2% and 22% for predicting no change", "least_change_taken_as_resolved": "4%"}, "mean coordination number": {"bar": "missed, with an error in a change of 13% (15% among films), against a bar of 10% and 69% for predicting no change", "least_change_taken_as_resolved": "17%"}}}, "known_limit": "In the comparison with measurements, five of nine films with much La or Zr had a calculated κ of 1.6 to 1.8 times the measured one, though two of LaLuO₃ had a third too little. So a rise in κ that comes from adding either may not be real.", "atoms_in_the_cell": {"Hf": 11, "O": 62, "Y": 12, "Zr": 11}, "density_g_per_cm3": 6.59, "youngs_modulus_gpa": 130.296, "mean_coordination": 6.294, "mean_bond_length_angstrom": 2.174, "formation_energy_ev_per_atom": -3.762, "bulk_modulus_gpa": 118.904, "shear_modulus_gpa": 49.453, "failures": [], "structure_from_the_learned_potential": {"cubic_cell_side_angstrom": 10.837, "positions_angstrom": {"Hf": [[4.923, 1.695, 7.409], [7.722, 1.014, 10.797], [1.816, 6.857, 4.862], [10.303, 0.918, 5.111], [9.67, 6.522, 2.098], [10.056, 4.86, 10.018], [6.944, 5.326, 5.902], [5.691, 10.314, 4.506], [4.632, 4.528, 8.204], [0.476, 9.334, 3.107], [1.922, 6.279, 7.797]], "O": [[5.74, 7.694, 10.553], [2.831, 7.839, 0.325], [6.135, 4.641, 4.12], [9.027, 0.74, 1.45], [6.118, 5.907, 7.618], [4.233, 6.836, 2.431], [2.504, 4.381, 7.666], [0.794, 2.543, 2.697], [4.576, 9.649, 6.039], [3.76, 6.407, 8.718], [0.788, 6.212, 9.416], [9.566, 6.944, 10.62], [8.679, 6.185, 5.637], [9.336, 2.261, 3.975], [5.868, 8.944, 2.928], [2.283, 8.02, 6.71], [7.608, 3.168, 2.164], [7.373, 9.428, 5.327], [7.129, 9.964, 0.436], [8.904, 4.957, 1.025], [9.039, 0.914, 6.653], [4.161, 10.458, 0.526], [8.136, 3.644, 5.992], [10.107, 4.763, 3.15], [6.115, 1.083, 5.82], [8.073, 7.626, 2.769], [2.283, 8.616, 3.937], [5.242, 4.652, 10.153], [4.801, 3.575, 6.338], [10.758, 7.516, 3.991], [0.182, 9.985, 6.201], [9.565, 10.079, 3.829], [6.004, 7.006, 5.113], [8.902, 8.659, 7.783], [2.993, 1.35, 6.656], [3.708, 2.609, 8.888], [1.732, 10.12, 1.646], [10.293, 8.583, 1.556], [3.018, 4.749, 0.65], [0.685, 9.4, 9.853], [6.218, 8.642, 8.229], [1.188, 0.276, 4.082], [6.293, 3.036, 8.225], [3.872, 0.08, 3.607], [0.238, 3.776, 0.552], [3.442, 2.982, 2.679], [3.492, 6.057, 5.76], [1.94, 5.091, 3.899], [8.734, 2.839, 10.502], [8.549, 0.563, 9.053], [5.841, 0.411, 8.742], [8.115, 5.044, 9.315], [6.966, 0.484, 3.229], [6.148, 2.253, 0.274], [10.542, 3.673, 8.37], [0.495, 2.481, 5.991], [2.343, 1.571, 0.559], [1.163, 0.954, 8.87], [3.459, 9.811, 8.925], [0.816, 6.303, 1.582], [0.596, 6.0, 6.249], [6.212, 5.629, 1.408]], "Y": [[4.069, 2.823, 0.228], [8.479, 2.738, 8.06], [4.702, 7.664, 6.893], [2.467, 10.164, 5.797], [10.187, 4.405, 5.282], [9.233, 8.3, 5.543], [10.347, 10.337, 8.273], [7.302, 10.329, 7.311], [3.708, 9.017, 2.166], [7.192, 2.497, 4.186], [7.657, 7.244, 9.202], [3.942, 4.295, 4.508]], "Zr": [[6.155, 6.827, 3.106], [1.608, 2.549, 7.728], [7.973, 9.845, 2.332], [4.355, 6.321, 0.336], [0.759, 7.699, 0.05], [7.098, 4.14, 0.303], [2.263, 10.649, 10.318], [5.222, 9.6, 9.857], [2.34, 1.232, 2.599], [1.575, 4.376, 2.003], [9.598, 2.942, 1.908]]}}, "structure_relaxed_by_dft": {"cubic_cell_side_angstrom": 10.819, "positions_angstrom": {"Hf": [[4.917, 1.687, 7.408], [7.706, 1.007, 10.769], [1.812, 6.852, 4.862], [10.282, 0.911, 5.088], [9.655, 6.504, 2.109], [10.05, 4.855, 9.999], [6.917, 5.306, 5.902], [5.676, 10.303, 4.496], [4.635, 4.527, 8.197], [0.476, 9.317, 3.107], [1.923, 6.269, 7.782]], "O": [[5.723, 7.685, 10.543], [2.825, 7.844, 0.311], [6.111, 4.65, 4.105], [9.004, 0.739, 1.456], [6.123, 5.909, 7.631], [4.211, 6.828, 2.437], [2.519, 4.381, 7.617], [0.784, 2.528, 2.694], [4.577, 9.651, 6.048], [3.755, 6.402, 8.714], [0.793, 6.199, 9.403], [9.545, 6.932, 10.592], [8.662, 6.15, 5.616], [9.315, 2.265, 3.971], [5.852, 8.924, 2.93], [2.284, 8.008, 6.698], [7.592, 3.176, 2.165], [7.36, 9.413, 5.302], [7.112, 9.941, 0.436], [8.899, 4.947, 1.017], [9.029, 0.896, 6.635], [4.153, 10.46, 0.532], [8.112, 3.627, 5.988], [10.109, 4.753, 3.14], [6.107, 1.084, 5.813], [8.062, 7.603, 2.792], [2.283, 8.606, 3.926], [5.23, 4.635, 10.14], [4.846, 3.582, 6.336], [10.742, 7.494, 3.973], [0.186, 9.949, 6.162], [9.543, 10.068, 3.818], [5.999, 6.999, 5.128], [8.884, 8.633, 7.755], [3.001, 1.375, 6.622], [3.691, 2.616, 8.87], [1.718, 10.107, 1.639], [10.259, 8.568, 1.556], [3.005, 4.741, 0.653], [0.672, 9.387, 9.829], [6.21, 8.637, 8.223], [1.183, 0.272, 4.07], [6.287, 3.026, 8.232], [3.857, 0.078, 3.614], [0.243, 3.766, 0.546], [3.43, 2.981, 2.678], [3.491, 6.048, 5.758], [1.931, 5.082, 3.908], [8.729, 2.819, 10.495], [8.55, 0.551, 9.034], [5.849, 0.422, 8.743], [8.122, 5.01, 9.281], [6.945, 0.493, 3.221], [6.147, 2.25, 0.273], [10.546, 3.663, 8.351], [0.499, 2.466, 5.973], [2.329, 1.576, 0.553], [1.167, 0.946, 8.837], [3.459, 9.825, 8.895], [0.813, 6.299, 1.581], [0.583, 6.002, 6.244], [6.193, 5.613, 1.408]], "Y": [[4.066, 2.814, 0.243], [8.467, 2.736, 8.051], [4.699, 7.662, 6.891], [2.471, 10.164, 5.787], [10.168, 4.379, 5.276], [9.208, 8.262, 5.526], [10.334, 10.312, 8.233], [7.295, 10.314, 7.29], [3.702, 9.004, 2.162], [7.165, 2.501, 4.177], [7.639, 7.22, 9.177], [3.926, 4.273, 4.515]], "Zr": [[6.136, 6.799, 3.111], [1.606, 2.558, 7.72], [7.961, 9.822, 2.337], [4.336, 6.309, 0.332], [0.741, 7.69, 0.048], [7.089, 4.135, 0.299], [2.247, 10.633, 10.295], [5.219, 9.591, 9.85], [2.334, 1.222, 2.589], [1.56, 4.367, 2.014], [9.58, 2.922, 1.89]]}}, "run_times": ["melt and quench on the learned potential PET-MAD-S 1.6 (with VASP's single points, to correct its pressure), 6 runs (96 to 104 atoms): 3,827 to 6,324 s each on 4 vCPUs (Intel Xeon).", "r²SCAN+rVV10 relaxation in VASP, 6 runs (96 to 104 atoms): 226 to 571 s each on 16 vCPUs (AMD EPYC, Intel Xeon).", "r²SCAN response to a field in VASP, 4 runs (99 to 104 atoms): 1,724 to 2,343 s each on 16 vCPUs (AMD EPYC, Intel Xeon).", "r²SCAN+rVV10 force constants in VASP, 4 runs (99 to 104 atoms): 506 to 872 s each on 16 vCPUs (AMD EPYC, Intel Xeon).", "r²SCAN+rVV10 elastic constants in VASP, 6 runs (96 to 104 atoms): 928 to 1,851 s each on 16 vCPUs (AMD EPYC).", "HSE06 levels in VASP, 4 runs (99 to 104 atoms): 217 to 479 s each on 16 vCPUs (AMD EPYC, Intel Xeon).", "r²SCAN optical spectrum in VASP, 4 runs (99 to 104 atoms): 576 to 986 s each on 16 vCPUs (AMD EPYC, Intel Xeon)."]}